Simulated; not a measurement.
{"formula": "Sc2Pt", "space_group": "Pnma", "property": "relaxed structure and formation energy", "method": {"name": "r²SCAN", "program": "dft", "known_error": "On alloys and other crystals with few anions or none in our tests, it missed measured formation enthalpies by 0.05 eV per atom and volumes by 1.5% on average. Its competing phases and elements may have used one too. Put on one zero, their energies agreed within 0.13 meV per atom in nine of ten, but about one magnetic run in fifty ended in another state."}, "notes": ["A learned potential took the relaxation's first steps, and DFT finished it. No distortion of lower symmetry was looked for, except any that an order of spins or orbitals brings, so the crystal may be unstable against one.", "The values with spin–orbit coupling rest on a further run, with no atom moved. All the others leave it out.", "The hull is built from a list of measured and predicted phases of these elements, in the same method. Most of those were relaxed by a learned potential and then loosely by DFT, which in a few left the potential's cell as it was.", "In our tests the cohesive energies of 22 transition metals missed by 0.4 eV per atom on average, and a compound carries its elements' errors in proportion.", "The states at the Fermi level are averaged over about 0.1 eV.", "A label such as Sc1 counts that element's sites, in the structure's order.", "The formation energy is relative to hcp Sc (ferromagnetic in r²SCAN, unlike the real metal; the moments lower it by about 40 meV per atom) and fcc Pt."], "caution": "Some of these results are doubtful; see the notes after them.", "structure": {"cell": {"a": 6.608, "b": 4.494, "c": 8.22}, "sites": [["Sc", "4c", 0.0123, 0.25, 0.1725], ["Sc", "4c", 0.1475, 0.25, 0.5776], ["Pt", "4c", 0.2413, 0.25, 0.9032]], "relaxed_in": "r²SCAN", "before_relaxation": {"source": "a measured one from the Crystallography Open Database", "space_group": "Pnma", "cell": {"a": 6.592, "b": 4.491, "c": 8.206}, "sites": [["Sc", "4c", 0.017, 0.25, 0.175], ["Sc", "4c", 0.148, 0.25, 0.574], ["Pt", "4c", 0.243, 0.25, 0.897]]}}, "values": {"formation_energy_eV_per_atom": -1.047, "energy_above_hull_meV_per_atom": 0, "cohesive_energy_eV_per_atom": 5.63, "band_gap_eV": 0.0, "states_at_fermi_level_per_eV_per_atom": 0.96, "unenhanced_sommerfeld_coefficient_mJ_per_K2_per_mol_of_atoms": 2.26, "density_g_per_cm3": 7.75, "volume_Å3_per_atom": 20.35, "magnetic_order": "none", "formation_energy_with_spin_orbit_eV_per_atom": -1.046, "band_gap_with_spin_orbit_eV": 0.0, "states_at_fermi_level_with_spin_orbit_per_eV_per_atom": 0.99, "dimensions_of_bonding": 3, "is_polar": false, "nearest_neighbours_Å": {"Sc–Pt": 2.68}, "neighbours": {"Sc1": "5 Pt (1 at 2.68, 2 at 2.87 and 2 at 3.36 Å) and 10 Sc at 3.17 to 3.62 Å", "Sc2": "4 Pt (1 at 2.69, 1 at 2.75 and 2 at 2.77 Å) and 8 Sc at 3.17 to 3.45 Å", "Pt": "9 Sc (7 at 2.68 to 2.87 and 2 at 3.36 Å)"}, "lowest_mixture_of_other_formulas": [{"formula": "Sc5Pt2", "space_group": "Ibam", "share_of_atoms": 0.583, "formation_energy_eV_per_atom": -0.873, "structure_is_from": "Alexandria"}, {"formula": "Sc3Pt2", "space_group": "P-3m1", "share_of_atoms": 0.417, "formation_energy_eV_per_atom": -1.157, "structure_is_from": "OQMD"}], "energy_above_that_mixture_meV_per_atom": -56}, "measured": ["Measured at an unlisted temperature: a = 6.592 Å, b = 4.491 Å and c = 8.206 Å (Chabot and Parthé, Acta Crystallographica B 35, 1745, 1979; COD 2106085). The relaxed volume is 0.5% larger. In the measured cell, the relaxed fractional coordinates put every atom within 0.06 Å of its measured place.", "Measured: volume 20.24 Å³/atom (diffraction)."], "notes_on_the_results": {"notes": ["Learned potentials relaxed some other structures of this formula and put them higher, and DFT didn't calculate them, so one may still be lower. The nearest is in space group Fd-3m, and is estimated to lie about 35 meV per atom higher.", "The relaxed crystal is itself among the listed phases, one from the Materials Project, and the Materials Project or the COD lists a sample in its space group.", "No lower state came from starting with parallel or opposed spins."]}, "run_times": {"relaxation_and_ground_state": ["r²SCAN single point, 15 runs (12 atoms): from 12 s (144 k-points, light settings) to 61 s (144 k-points, spin-polarised, light settings) on 4 vCPUs (AMD EPYC), summing to 9.9 min.", "r²SCAN single point, 3 runs (12 atoms, 144 k-points, spin-polarised, light settings): 12 to 15 s each on 16 vCPUs, summing to 39 s.", "r²SCAN relaxation (12 atoms, 160 k-points, 5 steps): 14 s on 16 vCPUs (AMD EPYC).", "r²SCAN single point with band energies (12 atoms, 200 k-points, bands at 176 k-points): 16 s on 16 vCPUs (Intel Xeon).", "r²SCAN single point with density of states (12 atoms, 108 k-points, 864-point k-mesh for the density of states): 11 s on 16 vCPUs (AMD EPYC).", "r²SCAN+SOC single point with density of states (12 atoms, 108 k-points, 864-point k-mesh for the density of states): 43 s on 16 vCPUs (AMD EPYC).", "Together these used 72 vCPU-minutes."]}}